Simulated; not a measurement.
{"formula": "Co4ZnGa5", "space_group": "P4/mmm", "property": "magnetocrystalline anisotropy and orbital moments", "method": {"name": "r²SCAN with spin–orbit coupling, in the projected form, by second variation, summed by tetrahedra", "program": "dft", "known_error": "On 20 ferromagnetic metals in our tests, given their measured structures and orders, it had the measured easy direction for 16 and the anisotropy constant within a factor of two for 10, but another order can reverse its sign. r²SCAN has no unique form for spins that can tilt. On 60 random magnets with small cells, in the DFT code but with smearing, older PAW data and coarser k-meshes, the spin–orbit part in its multicollinear form, which we trust less, differed from the projected form's by a median of 21%, and had the other sign for 6. In the projected form, second variation came within 10% of self-consistent runs for 56 of the 58 of those that had both."}, "notes": ["These values belong to the calculated collinear order, which may well not be the real one, and another order would have others.", "The anisotropy is for 0 K, and includes the dipolar energy. We haven't tested the orbital moments against measurements.", "The remaining notes are on the crystal's structure and ground state.", "r²SCAN puts the magnetic metals Cr, Fe and Co too low in energy beside many of their compounds, so one that has been made can seem unstable, most of all where that element is among its competing phases.", "r²SCAN can give a metal moments that are too large, or that the real one lacks, and can choose the wrong order."], "caution": "The crystal's structure or ground state is in some doubt; see the notes after the results.", "structure": {"cell": {"a": 2.933, "c": 14.385}, "sites": [["Co", "2g", 0, 0, 0.2079], ["Co", "2g", 0, 0, 0.4039], ["Zn", "1a", 0, 0, 0], ["Ga", "1d", 0.5, 0.5, 0.5], ["Ga", "2h", 0.5, 0.5, 0.1182], ["Ga", "2h", 0.5, 0.5, 0.3084]], "relaxed_in": "r²SCAN", "starting_structure": "a calculated one from the Alexandria database"}, "values": {"anisotropy_constant_MJ_per_m3": 0.17, "anisotropy_energy_meV_per_magnetic_atom": 0.032, "easy_axis": "c", "direction_is_clear_of_the_k_point_error": true, "orbital_moments_μB": {"spins along c": {"Co1": 0.035, "Co2": 0.031}, "spins along a": {"Co1": 0.035, "Co2": 0.034}}}, "ground_state": {"method": "r²SCAN", "program": "dft", "energy_above_hull_meV_per_atom": 89, "magnetic_order": "antiferromagnetic"}, "notes_on_the_results": {"notes": ["In the calculated order, spins are opposed in all of the Co2–Co2 pairs at 2.77 Å and in all of the Co1–Co2 pairs at 2.82 Å. An element's sites are numbered as they come in the structure. The real crystal's pattern can be another.", "Spin–orbit coupling is added to the collinear state by second variation. In r²SCAN the spin moments within atomic spheres are Co1 ±0.96, Co2 ±0.79 μB.", "The easy axis is c. Spins at right angles to it, along a, cost 0.0323 meV per magnetic atom more, so K = 0.167 MJ/m³, to within about 0.032 from the k-points and how they are summed.", "In meV per magnetic atom, the energy along a less that along c is made of +0.0397 from spin–orbit coupling in second variation with smearing, +0.0013 from removing the smearing and −0.0087 from the dipolar fields between the atoms (without a sample's shape). Half the change in each element's spin–orbit energy is Co +0.0304, Zn −0.0013, Ga +0.0094. That splits what two elements cause together equally between them, and would add up to the first part if second order were exact.", "Orbital moments are means over a site's atoms, projected on orthogonalised (Löwdin) atomic orbitals, in second variation, and positive where parallel to the atom's spin.", "The dipolar part is summed over the spin density of the run without spin–orbit coupling. It leaves out each atom's field on itself, taking an atom to be all the points that lie nearest to it. With touching spheres as the atoms, it would be −0.008 meV per magnetic atom, in place of −0.009.", "In its projected form, r²SCAN sees the spin density only along the direction that is being tested, so a tilt of the spins away from that direction has no exchange field.", "The finest k-mesh has 13,689 points. The directions' energies are summed on it by tetrahedra, which have no smearing but converge more slowly with the k-mesh. The density, the spin and orbital moments and the elements' shares have a Gaussian smearing of 0.1 eV. The PAW data and the cutoff, of 561 eV, are the defaults of the DFT code.", "The remaining notes are on the crystal's structure and ground state.", "The crystal's relaxation moved far from the starting structure."]}, "run_times": {"this_property": ["r²SCAN single point (10 atoms, 507 k-points, spin-polarised): 63 s on 4 vCPUs (Intel Xeon).", "NumPy and SciPy, dipolar sum over the spin density: 9 s on 4 vCPUs (Intel Xeon).", "r²SCAN single point with force-theorem magnetic anisotropy, continued from the converged state, 2 runs (10 atoms, 507 k-points, spin-polarised): 14 min (4,056-point k-mesh for the non-self-consistent bands) and 32 min (13,689-point k-mesh for the non-self-consistent bands) on 4 vCPUs (Intel Xeon).", "Together these used 3.1 vCPU-hours."]}}